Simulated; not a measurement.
{"formula": "Ba3Mn2RuO9", "space_group": "R3m", "property": "band gap", "method": {"name": "HSE06, without phonons or spin–orbit coupling", "program": "dft", "known_error": "In our tests on 44 magnetic insulators of 3d metals, HSE06 missed the measured gap, mostly an edge of absorption, by 0.7 eV on average, and was usually too wide."}, "notes": ["Whether the gap is direct is judged in the zone of the magnetic cell, which is twice as large as the crystal's primitive cell and folds its bands.", "An atomic sphere holds only a third to three quarters of a 4d or 5d ion's spin.", "The remaining notes are on the crystal's structure and ground state.", "r²SCAN+U can choose the wrong magnetic order, or give one to a crystal that really has none."], "caution": "Some of these results are doubtful; see the notes after them.", "values": {"band_gap_eV": 1.8, "gap_type": "indirect", "least_direct_gap_eV": 1.85, "sizes_of_the_largest_moments_within_atomic_spheres_μB": {"Mn": 2.59, "Ru": 1.13, "O": 0.1}}, "structure": {"cell": {"a": 5.711, "c": 21.327}, "sites": [["Ba", "3a", 0, 0, 0], ["Ba", "3a", 0, 0, 0.217], ["Ba", "3a", 0, 0, 0.4371], ["Mn", "3a", 0, 0, 0.7204], ["Mn", "3a", 0, 0, 0.8366], ["Ru", "3a", 0, 0, 0.6014], ["O", "9b", 0.1466, 0.8534, 0.7776], ["O", "9b", 0.1706, 0.8294, 0.5508], ["O", "9b", 0.1831, 0.8169, 0.3302]], "relaxed_in": "r²SCAN+U (U = 1.7 eV on Mn)", "starting_structure": "a calculated one from the Materials Project"}, "ground_state": {"method": "r²SCAN+U", "program": "dft", "energy_above_hull_meV_per_atom": 12, "band_gap_eV": 0.44, "magnetic_order": "antiferromagnetic", "kind_of_order_is_decided_in_this_method": false}, "notes_on_the_results": {"notes": ["HSE06 can hold up moments and open a false gap in a compound of a 4d or 5d metal that is really a metal, as many ruthenates and molybdates are.", "The remaining notes are on the crystal's structure and ground state.", "The magnetic order is in doubt, since the runs that ranked the orders may have filled the orbitals differently.", "In its magnetic order, a distortion strains the crystal by up to 0.7% and shifts atoms by up to 0.03 Å, which is averaged out in the structure that is given.", "The ground state leaves out spin–orbit coupling, which is strong on Ru, and can change or remove the moments, and with them the order and any gap."]}, "run_times": {"this_property": ["HSE06 single point with band energies (30 atoms, 24 k-points, bands at 5 k-points, spin-polarised): 2.1 min on 16 vCPUs (AMD EPYC)."]}}